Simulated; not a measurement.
{"formula": "Rb2HgZn3F12", "space_group": "P2_1/m", "property": "orbital make-up of the electronic states", "method": {"name": "r²SCAN, with Löwdin's projections of the states", "program": "our DFT code", "known_error": "In our tests on 61 crystals, our DFT code and VASP agreed within 0.05 eV on a centre and 1 point on a share nine times in ten, but another choice of orbitals often changes a share by 10 to 60% of itself, and typically moves a centre by 0.1 eV, or by 0.3 for an early metal's d and 0.7 for a metal's p."}, "notes": ["Our DFT code projects the states on free atoms' orbitals, made orthogonal by Löwdin's method, and our own script averages over energy, so counts and shares are approximate.", "A shell's centre is the mean energy of the middle 80% of its filled states, over all its element's atoms, and its marks are the means around their 10% and 90% points. Its count includes its share of the bonds, so a formally empty shell has one too.", "What a shell has below the lowest energy that is counted, as in the 2s bands of N, O and F, is left out, so its count can be short.", "In our tests against measurement (in arXiv:1505.05245 and arXiv:2007.11150), r²SCAN put the d states of Zn and Cd 1.6 to 3.2 eV too high.", "Energies are from the Fermi level, and states are counted down to −12 eV, or −17 for Rb 4p, Hg 5d and Zn 3d. A shell may have gaps between its marks, so its centre is a mean and needn't be a level. Weight in a distant band can pull a mark far out, and the centre too.", "Densities of states are of both spins, and are converged to about 5%, except beside narrow peaks and in dips. Those at the Fermi level are averaged over about 0.1 eV, so beside a steep edge they take in its tail.", "The empty d shell of Rb isn't projected on, though those of Ca, Sr and Ba are. So the other atoms' figures take in part of that weight, and can read up to about a fifth higher than they would beside one of those three.", "The rest of the states lies in shells that aren't named, such as most elements' outer s, or in no orbital, as between the atoms. Most metals' empty p shells aren't projected on, so their neighbours' counts and shares take in part of that weight.", "These states are calculated without spin–orbit coupling, which would split Hg 5d and Rb 4p.", "The remaining notes are on the crystal's structure and ground state.", "Without a U, r²SCAN can turn an insulating oxide or halide with moments into a metal.", "r²SCAN can give a metal moments that are too large, or that the real one lacks, and can choose the wrong order."], "structure": {"cell": {"a": 7.193, "b": 7.365, "c": 10.202, "beta": 91.15}, "sites": [["Rb", "2e", 0.006, 0.25, 0.3614], ["Rb", "2e", 0.4937, 0.25, 0.132], ["Hg", "2e", 0.7182, 0.25, 0.7817], ["Zn", "2a", 0, 0, 0], ["Zn", "2d", 0.5, 0, 0.5], ["Zn", "2e", 0.188, 0.25, 0.7183], ["F", "2e", 0.0452, 0.25, 0.0589], ["F", "2e", 0.4016, 0.25, 0.8297], ["F", "2e", 0.5535, 0.25, 0.4549], ["F", "2e", 0.9557, 0.25, 0.6252], ["F", "4f", 0.0762, 0.0517, 0.8238], ["F", "4f", 0.2674, 0.5587, 0.0593], ["F", "4f", 0.2799, 0.0613, 0.5976], ["F", "4f", 0.3409, 0.5109, 0.3331]], "relaxed_in": "r²SCAN", "starting_structure": "a calculated one from the Alexandria database"}, "values": {"filled_shells": {"Rb 4p": {"electrons_per_atom": 6.0, "centre_eV": -7.74, "lower_mark_eV": -7.9, "upper_mark_eV": -7.5}, "Hg 5d": {"electrons_per_atom": 9.7, "centre_eV": -4.8, "lower_mark_eV": -6.1, "upper_mark_eV": -1.6}, "Zn 3d": {"electrons_per_atom": 9.8, "centre_eV": -3.95, "lower_mark_eV": -5.4, "upper_mark_eV": -1.4}, "F 2p": {"electrons_per_atom": 5.7, "centre_eV": -2.54, "lower_mark_eV": -5.2, "upper_mark_eV": -1.0}}, "states_at_the_fermi_level_per_eV_per_atom": 0.29, "mean_states_per_eV_per_atom_in_ranges_from_the_fermi_level": {"−1.5 to 0 eV": 0.71, "−0.3 to 0 eV": 0.2, "0 to 0.3 eV": 0.33, "0 to 1.5 eV": 0.073}, "shares_at_the_fermi_level_percent": {"F 2p": 65, "Zn 3d": 19, "Hg 5d": 14, "the rest": 1}, "states_at_the_fermi_level_per_eV_per_atom_of_its_element": {"Hg 5d": 0.74, "Zn 3d": 0.33, "F 2p": 0.29}}, "ground_state": {"method": "r²SCAN", "program": "our DFT code", "energy_above_hull_meV_per_atom": 10, "magnetic_order": "ferromagnetic"}, "notes_on_the_results": {"notes": ["Within 1.5 eV of the Fermi level the density of states, per eV and atom and averaged over about 0.1 eV, is highest (1.47) at the lower end of that range. Within 1.5 eV of the Fermi level it is lowest (0.000) at the upper end of that range.", "The remaining notes are on the crystal's structure and ground state.", "The crystal's relaxation began in space group R-3m with 18 atoms in the primitive cell, and didn't keep that symmetry.", "The ground state's Fermi level lies about 0.5 eV below a gap of about 3.7 eV, with 4 holes between them for every 36 atoms."]}, "run_times": {"this_property": ["Our DFT code, r²SCAN single point with density of states (72 atoms, 75 k-points, 324-point k-mesh for the density of states, spin-polarised): 44 min on 16 vCPUs (Intel Xeon)."]}}